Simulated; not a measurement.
{"formula": "La14ZnIn", "space_group": "P4/mmm", "property": "a calculation that gave no result", "of": {"calculation": "a calculation of field gradients", "settings": {"element": "In", "spin_orbit": false}}, "method": {"name": "a calculation of field gradients, for the crystal as relaxed in r²SCAN", "program": "dft"}, "caution": "The crystal's structure or ground state is in some doubt; see the notes after the results.", "structure": {"cell": {"a": 7.323, "c": 10.323}, "sites": [["La", "1a", 0, 0, 0], ["La", "1c", 0.5, 0.5, 0], ["La", "2e", 0, 0.5, 0.5], ["La", "2f", 0, 0.5, 0], ["La", "8r", 0.2463, 0.2463, 0.2598], ["Zn", "1b", 0, 0, 0.5], ["In", "1d", 0.5, 0.5, 0.5]], "relaxed_in": "r²SCAN", "starting_structure": "a calculated one from the Alexandria database"}, "ground_state": {"method": "r²SCAN", "program": "dft", "energy_above_hull_meV_per_atom": 46, "magnetic_order": "antiferromagnetic"}, "notes_on_the_results": {"notes": ["The electrons settled in another state when they were calculated again.", "The remaining notes are on the crystal's structure and ground state.", "Only some starts reach its moments, and DFT often gives such a metal moments that the real one lacks, so this one's may not be real.", "Against the structure on which the magnetic orders were first compared, the lowest one's relaxation strains the crystal by up to 2.2%."]}, "run_times": {"this_calculation": ["r²SCAN single point with electric field gradients, 2 runs (32 atoms, 100 k-points, spin-polarised): 6.2 to 9.0 min each on 16 vCPUs (Intel Xeon)."]}}